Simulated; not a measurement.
{"formula": "Nb3Fe", "space_group": "Pm-3n", "property": "relaxed structure and formation energy", "method": {"name": "r²SCAN", "program": "dft", "known_error": "On magnetic metals in our tests, it missed measured formation enthalpies by 0.08 eV per atom and volumes by 2% on average. Its competing phases and elements may have used any of our builds. Put on one zero, their energies agreed within 0.13 meV per atom in nine of ten, but about one magnetic run in fifty ended in another state."}, "notes": ["A learned potential took the relaxation's first steps, and DFT finished it. No distortion of lower symmetry was looked for, except any that an order of spins or orbitals brings, so the crystal may be unstable against one.", "The hull is built from a list of measured and predicted phases of these elements, in the same method. Most of those were relaxed by a learned potential and then loosely by DFT, which in a few left the potential's cell as it was.", "In our tests the cohesive energies of 22 transition metals missed by 0.4 eV per atom on average, and a compound carries its elements' errors in proportion.", "The states at the Fermi level are averaged over about 0.1 eV.", "The formation energy is relative to bcc Nb and ferromagnetic bcc Fe.", "r²SCAN puts the magnetic metals Cr, Fe and Co too low in energy beside many of their compounds, so one that has been made can seem unstable, most of all where that element is among its competing phases. In our tests, the formation energies of CoSb, Co₂P, Zr₂Co, HfCo₂, FeGe, FeSi and Cr₃Si lay about 0.1 to 0.2 eV per atom above measured ones, but those of Pt's alloys with Cr or Fe (CrPt₃, FePt, FePt₃ and Fe₃Pt) lay about as far below.", "r²SCAN can give a metal moments that are too large, or that the real one lacks, and can choose the wrong order."], "structure": {"cell": {"a": 5.101}, "sites": [["Nb", "6c", 0.25, 0, 0.5], ["Fe", "2a", 0, 0, 0]], "relaxed_in": "r²SCAN", "before_relaxation": {"source": "a calculated one from the Alexandria database", "space_group": "Pm-3n", "cell": {"a": 5.094}, "sites": [["Nb", "6c", 0.25, 0, 0.5], ["Fe", "2a", 0, 0, 0]]}}, "values": {"formation_energy_eV_per_atom": 0.028, "energy_above_hull_meV_per_atom": 43, "cohesive_energy_eV_per_atom": 5.96, "band_gap_eV": 0.0, "states_at_fermi_level_per_eV_per_atom": 0.77, "unenhanced_sommerfeld_coefficient_mJ_per_K2_per_mol_of_atoms": 1.81, "density_g_per_cm3": 8.37, "volume_Å3_per_atom": 16.59, "magnetic_order": "antiferromagnetic", "kind_of_order_is_decided_in_this_method": true, "net_moment_μB_per_formula_unit": 0.0, "dimensions_of_bonding": 3, "is_polar": false, "nearest_neighbours_Å": {"Nb–Nb": 2.55, "Nb–Fe": 2.85}, "neighbours": {"Nb": "10 Nb (2 at 2.55 and 8 at 3.12 Å) and 4 Fe at 2.85 Å", "Fe": "12 Nb at 2.85 Å [icosahedron]"}, "lowest_mixture_of_other_formulas": [{"formula": "Nb", "share_of_atoms": 0.536}, {"formula": "Nb6Fe7", "space_group": "R-3m", "share_of_atoms": 0.464, "formation_energy_eV_per_atom": -0.033, "structure_is_from": "the Materials Project"}], "energy_above_that_mixture_meV_per_atom": 43}, "notes_on_the_results": {"notes": ["Learned potentials relaxed some other structures of this formula and put them higher, and DFT didn't calculate them. The nearest are in space groups Fm-3m and I4/mmm, and are estimated to lie about 60 and 215 meV per atom higher.", "The relaxed crystal is itself among the listed phases, one built by analogy with a form of Nb₃Os."]}, "run_times": {"relaxation_and_ground_state": ["The learned potential PET-OMat, first guess at the structure, which DFT may not use (8 atoms): 9 s on 4 vCPUs (AMD EPYC).", "r²SCAN single point, 7 runs: from 7 s (8 atoms, 500 k-points, light settings) to 27 s (16 atoms, 6×6×6 k-mesh, spin-polarised, light settings) on 4 vCPUs (AMD EPYC), summing to 96 s.", "r²SCAN single point, 4 runs (16 atoms, spin-polarised): from 16 s (7×7×7 k-mesh) to 31 s (350 k-points) on 16 vCPUs (AMD EPYC), summing to 87 s.", "r²SCAN relaxation, 3 runs (spin-polarised): from 12 s (8 atoms, 500 k-points, 6 steps) to 35 s (16 atoms, 144 k-points, 5 steps) on 16 vCPUs (AMD EPYC), summing to 60 s.", "r²SCAN single point with band energies (16 atoms, 7×7×7 k-mesh, bands at 47 k-points, spin-polarised): 26 s on 16 vCPUs (Intel Xeon).", "Together these used 53 vCPU-minutes."]}}